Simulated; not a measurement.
{"formula": "Co4Ni2Ir3", "space_group": "C2/m", "property": "Mössbauer parameters", "of": {"nucleus": "193Ir"}, "method": {"name": "r²SCAN", "program": "dft", "known_error": "These runs use the DFT code's usual PAW data, as the ground state did."}, "notes": ["The hyperfine field rests on the calculated magnetic order, leaves out its orbital and dipolar parts, which can be as large, and isn't given as a value. It has hardly been tested at this nucleus, and may be several times off.", "Spin–orbit coupling is left out, which can move the gradients at and beside Ir. In our tests it moved some heavy elements' by next to nothing, and Bi's in Bi₂Se₃ by over half.", "The gradients are those of the magnetic state, whose order, uneven filling of the orbitals or slight distortion can give a site a gradient or an asymmetry that the structure's symmetry forbids.", "Where the asymmetry is near 1, the signs and Vzz's axis say little.", "The remaining notes are on the crystal's structure and ground state.", "r²SCAN puts the magnetic metals Cr, Fe and Co too low in energy beside many of their compounds, so one that has been made can seem unstable, most of all where that element is among its competing phases.", "r²SCAN can give a metal moments that are too large, or that the real one lacks, and can choose the wrong order."], "structure": {"cell": {"a": 10.675, "b": 3.694, "c": 5.819, "beta": 108.53}, "sites": [["Co", "4i", 0.1143, 0, 0.6698], ["Co", "4i", 0.3239, 0, 0.9939], ["Ni", "4i", 0.2247, 0, 0.3343], ["Ir", "2a", 0, 0, 0], ["Ir", "4i", 0.4428, 0, 0.6626]], "relaxed_in": "r²SCAN", "starting_structure": "a calculated one from the Alexandria database"}, "values": {"sites": {"Ir1": {"isomer_shift_mm_per_s": 0.6, "quadrupole_splitting_mm_per_s": 1.14, "Vzz_1e21_V_per_m2": 6.89, "asymmetry": 0.67, "Vzz_axis": "along a", "contact_hyperfine_field_T": null}, "Ir2": {"isomer_shift_mm_per_s": 0.82, "quadrupole_splitting_mm_per_s": 0.33, "Vzz_1e21_V_per_m2": 1.89, "asymmetry": 0.87, "Vzz_axis": "at 51° to its shortest bond (to Ni)", "contact_hyperfine_field_T": null}}, "mean_isomer_shift_mm_per_s": 0.75}, "ground_state": {"method": "r²SCAN", "program": "dft", "energy_above_hull_meV_per_atom": 59, "magnetic_order": "ferromagnetic"}, "notes_on_the_results": {"notes": ["The parameters are for atoms at rest. Velocities are for the γ ray of 73 keV. The splitting has the sign of eQVzz, for the ground level's tabulated quadrupole moment Q of +751 mb (Stone, IAEA, INDC(NDS)-0833, 2021). A site's number counts its element's sites in the structure's order.", "At Ir1 the calculation gives a contact hyperfine field of −68.4 T, counted as positive along the crystal's net spin moment.", "At Ir2 the calculation gives a contact hyperfine field of −60.3 T, counted as positive along the crystal's net spin moment.", "By Löwdin's projections in the DFT code, Ir1's d orbitals hold 8.01 electrons, and dxy + dx²−y² − (dxz + dyz)/2 − dz² is −0.13, with z along the axis of Vzz; Ir2's d orbitals hold 8.03 electrons, and dxy + dx²−y² − (dxz + dyz)/2 − dz² is −0.03, with z along the axis of Vzz. These counts move charge from anions to cations, so they compare only between sites with like neighbours, and to about 0.03 electron. A positive imbalance makes Vzz more positive, but uneven p orbitals, which aren't counted, often outweigh it.", "The isomer shift is against Ir metal, from the density at the nucleus by a straight line that is fitted to the measured shifts of 7 sites. So few sites make the known error itself unsure, and five of them are complex ions, which we calculated in salts of our own choice."]}, "run_times": {"this_property": ["r²SCAN single point with electric field gradients (9 atoms, 4,200 k-points, spin-polarised): 5.8 min on 16 vCPUs (Intel Xeon).", "r²SCAN single point with electric field gradients on a coarser k-mesh as a check (9 atoms, 1,760 k-points, spin-polarised): 2.3 min on 16 vCPUs (Intel Xeon).", "r²SCAN single point (9 atoms, 960 k-points, spin-polarised): 2.2 min on 16 vCPUs (Intel Xeon).", "Together these used 2.8 vCPU-hours."]}}